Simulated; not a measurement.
{"formula": "Ni3Cu3Zn2B", "space_group": "P-62m", "property": "orbital make-up of the electronic states", "method": {"name": "r²SCAN, with Löwdin's projections of the states", "program": "our DFT code", "known_error": "In our tests on 61 crystals, our DFT code and VASP agreed within 0.05 eV on a centre and 1 point on a share nine times in ten, but another choice of orbitals often changes a share by 10 to 60% of itself, and typically moves a centre by 0.1 eV, or by 0.3 for an early metal's d and 0.7 for a metal's p."}, "notes": ["Our DFT code projects the states on free atoms' orbitals, made orthogonal by Löwdin's method, and our own script averages over energy, so counts and shares are approximate.", "A shell's centre is the mean energy of the middle 80% of its filled states, over all its element's atoms, and its marks are the means around their 10% and 90% points. Its count includes its share of the bonds, so a formally empty shell has one too.", "In our tests against measurement (in arXiv:1505.05245 and arXiv:2007.11150), r²SCAN put the d states of Zn and Cd 1.6 to 3.2 eV too high.", "Energies are from the Fermi level, and states are counted down to −12 eV, or −17 for Zn 3d and B 2p. A shell may have gaps between its marks, so its centre is a mean and needn't be a level. Weight in a distant band can pull a mark far out, and the centre too.", "Densities of states are of both spins, and are converged to about 5%, except beside narrow peaks and in dips. Those at the Fermi level are averaged over about 0.1 eV, so beside a steep edge they take in its tail.", "The rest of the states lies in shells that aren't named, such as most elements' outer s, or in no orbital, as between the atoms. Most metals' empty p shells aren't projected on, so their neighbours' counts and shares take in part of that weight."], "structure": {"cell": {"a": 6.463, "c": 2.698}, "sites": [["Ni", "3f", 0.2354, 0, 0], ["Cu", "3g", 0.6227, 0, 0.5], ["Zn", "2c", "1/3", "2/3", 0], ["B", "1b", 0, 0, 0.5]], "relaxed_in": "r²SCAN", "starting_structure": "a calculated one from the Alexandria database"}, "values": {"filled_shells": {"Ni 3d": {"electrons_per_atom": 8.9, "centre_eV": -1.98, "lower_mark_eV": -4.2, "upper_mark_eV": -0.9}, "Cu 3d": {"electrons_per_atom": 9.8, "centre_eV": -3.2, "lower_mark_eV": -4.5, "upper_mark_eV": -1.8}, "Zn 3d": {"electrons_per_atom": 10.0, "centre_eV": -7.62, "lower_mark_eV": -7.9, "upper_mark_eV": -6.9}, "B 2p": {"electrons_per_atom": 2.8, "centre_eV": -4.74, "lower_mark_eV": -7.5, "upper_mark_eV": -1.5}}, "states_at_the_fermi_level_per_eV_per_atom": 0.39, "mean_states_per_eV_per_atom_in_ranges_from_the_fermi_level": {"−1.5 to 0 eV": 1.04, "−0.3 to 0 eV": 0.44, "0 to 0.3 eV": 0.35, "0 to 1.5 eV": 0.24}, "shares_at_the_fermi_level_percent": {"Ni 3d": 51, "Cu 3d": 8, "B 2p": 7, "the rest": 33}, "states_at_the_fermi_level_per_eV_per_atom_of_its_element": {"Ni 3d": 0.6, "Cu 3d": 0.096, "Zn 3d": 0.009, "B 2p": 0.25}}, "ground_state": {"method": "r²SCAN", "program": "our DFT code", "energy_above_hull_meV_per_atom": 50, "magnetic_order": "none"}, "notes_on_the_results": {"notes": ["Within 1.5 eV of the Fermi level the density of states, per eV and atom and averaged over about 0.1 eV, is highest (2.22) at −1.10 eV. It stays above half of that from −2.38 to −0.93 eV, which reaches beyond those 1.5 eV. Within 1.5 eV of the Fermi level it is lowest (0.17) at +1.20 eV."]}, "run_times": {"this_property": ["Our DFT code, r²SCAN single point with density of states (9 atoms, 637 k-points, 3,456-point k-mesh for the density of states): 86 s on 4 vCPUs (AMD EPYC)."]}}